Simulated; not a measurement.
{"series": "the step the O vacancy + H₂ → 2 H on its cations, at the O vacancy of amorphous InGaZn₄O₇ in a stack of amorphous Al₂O₃ on amorphous InGaZn₄O₇, by its depth at interface 1, amorphous InGaZn₄O₇ under amorphous Al₂O₃", "what_changes": "its depth, and with it the local bonds and strain, which differ from site to site", "about": "These values are gathered from the members' own records, and the series may have further members that aren't given here. A pair of members is compared in the methods that have both. The methods disagree on it if two put it in opposite orders, each by more than any stated margin, and it's otherwise too close to tell if one is within that margin. Signs are counted likewise. A percentage is null where the mean size is within the margin. Agreement between methods doesn't show that they're right.", "quantities": [{"quantity": "the barrier from the start, in eV", "methods_and_checks": ["Plane-wave PAW DFT, with waves that fade out about a cutoff of 510 eV and end at 561, the one k-point (¼, ¼, ¼) and 0.01 eV of Gaussian smearing. A learned potential proposed each route, and r²SCAN and HSE06 each relaxed its ends and its elastic band, unless a member's note says otherwise. The other hybrids are single points on HSE06's path, and the other functionals on r²SCAN's. Each member has its own lowest route, so the partner atoms can differ, as well as what the series changes. A route has a start and an end. Each is this route's own local minimum, with the reactants or the products side by side, and their lowest form can lie well under it. A site alone was relaxed once from the clean stack's structure, with no search for lower forms. Against 10 measured activation energies of H₂'s reaction with dangling bonds and of the H's loss, with zero-point terms, HSE06 was 0.35 eV off on average (16% of their size). That missed our marks, but beat predicting no change between like cases. The others' mean misses were: HISS 0.36 eV (17%), r²SCAN 0.39 eV (18%). At the Si and Ge of a channel, its barriers counted from H₂ in the gas were on average 0.33 eV too low (21%), and its energies to free an H atom 0.48 eV too high (18%). Some of the measured barriers count from H₂ dissolved in the oxide, which could move that first error by 0.1 eV (6%) either way. Those are all in Si, SiGe, SiC or SiO₂, and no other material's, passivant's or step's energy was checked."], "members": [{"member": "at a depth of -0.2 Å (O215, which was bonded to two Zn, one Al and one Ga)", "HSE06": 0.62, "HISS": 0.5, "r²SCAN": 0.59, "r²SCAN+rVV10": 0.62, "RPBE": 0.87}, {"member": "at a depth of 6.4 Å (O90, which was bonded to two Zn, one Ga and one In)", "note": "The two paths differ in whether In14–O81 and Zn60–O80 change, so some of the functionals' spread may come from that.", "HSE06": 1.03, "HISS": 1.11, "r²SCAN": 0.93, "r²SCAN+rVV10": 0.93, "RPBE": 0.9}], "agreement": {"margin": 0.05, "all methods": {"on_each_member's_sign": {"agree": 2, "disagree": 0}, "on_each_pair's_order": {"agree": 0, "disagree": 0, "too_close_to_tell": 1}}, "HISS against HSE06": {"on_each_member's_sign": {"agree": 2, "disagree": 0}, "on_each_pair's_order": {"agree": 1, "disagree": 0}, "mean_difference": -0.02, "mean_absolute_difference_as_percent_of_the_mean_size": 12.1, "mean_absolute_difference_in_changes_between_members_as_percent_of_their_mean_size": 48.8}, "r²SCAN against HSE06": {"on_each_member's_sign": {"agree": 2, "disagree": 0}, "on_each_pair's_order": {"agree": 1, "disagree": 0}, "mean_difference": -0.065, "mean_absolute_difference_as_percent_of_the_mean_size": 7.9, "mean_absolute_difference_in_changes_between_members_as_percent_of_their_mean_size": 17.1}, "r²SCAN+rVV10 against HSE06": {"on_each_member's_sign": {"agree": 2, "disagree": 0}, "on_each_pair's_order": {"agree": 1, "disagree": 0}, "mean_difference": -0.05, "mean_absolute_difference_as_percent_of_the_mean_size": 6.1, "mean_absolute_difference_in_changes_between_members_as_percent_of_their_mean_size": 24.4}, "RPBE against HSE06": {"on_each_member's_sign": {"agree": 2, "disagree": 0}, "on_each_pair's_order": {"agree": 0, "disagree": 0, "too_close_to_tell": 1}, "mean_difference": 0.06, "mean_absolute_difference_as_percent_of_the_mean_size": 23.0, "mean_absolute_difference_in_changes_between_members_as_percent_of_their_mean_size": 92.7}}}, {"quantity": "the reverse barrier, in eV", "methods_and_checks": ["Plane-wave PAW DFT, with waves that fade out about a cutoff of 510 eV and end at 561, the one k-point (¼, ¼, ¼) and 0.01 eV of Gaussian smearing. A learned potential proposed each route, and r²SCAN and HSE06 each relaxed its ends and its elastic band, unless a member's note says otherwise. The other hybrids are single points on HSE06's path, and the other functionals on r²SCAN's. Each member has its own lowest route, so the partner atoms can differ, as well as what the series changes. A route has a start and an end. Each is this route's own local minimum, with the reactants or the products side by side, and their lowest form can lie well under it. A site alone was relaxed once from the clean stack's structure, with no search for lower forms. Against 10 measured activation energies of H₂'s reaction with dangling bonds and of the H's loss, with zero-point terms, HSE06 was 0.35 eV off on average (16% of their size). That missed our marks, but beat predicting no change between like cases. The others' mean misses were: HISS 0.36 eV (17%), r²SCAN 0.39 eV (18%). At the Si and Ge of a channel, its barriers counted from H₂ in the gas were on average 0.33 eV too low (21%), and its energies to free an H atom 0.48 eV too high (18%). Some of the measured barriers count from H₂ dissolved in the oxide, which could move that first error by 0.1 eV (6%) either way. Those are all in Si, SiGe, SiC or SiO₂, and no other material's, passivant's or step's energy was checked."], "members": [{"member": "at a depth of -0.2 Å (O215, which was bonded to two Zn, one Al and one Ga)", "HSE06": 1.47, "HISS": 1.63, "r²SCAN": 1.42, "r²SCAN+rVV10": 1.41, "RPBE": 1.12}, {"member": "at a depth of 6.4 Å (O90, which was bonded to two Zn, one Ga and one In)", "note": "The two paths differ in whether In14–O81 and Zn60–O80 change, so some of the functionals' spread may come from that.", "HSE06": 1.25, "HISS": 1.39, "r²SCAN": 1.21, "r²SCAN+rVV10": 1.2, "RPBE": 1.05}], "agreement": {"margin": 0.05, "all methods": {"on_each_member's_sign": {"agree": 2, "disagree": 0}, "on_each_pair's_order": {"agree": 1, "disagree": 0}}, "HISS against HSE06": {"on_each_member's_sign": {"agree": 2, "disagree": 0}, "on_each_pair's_order": {"agree": 1, "disagree": 0}, "mean_difference": 0.15, "mean_absolute_difference_as_percent_of_the_mean_size": 11.0, "mean_absolute_difference_in_changes_between_members_as_percent_of_their_mean_size": 9.1}, "r²SCAN against HSE06": {"on_each_member's_sign": {"agree": 2, "disagree": 0}, "on_each_pair's_order": {"agree": 1, "disagree": 0}, "mean_difference": -0.045, "mean_absolute_difference_as_percent_of_the_mean_size": 3.3, "mean_absolute_difference_in_changes_between_members_as_percent_of_their_mean_size": 4.5}, "r²SCAN+rVV10 against HSE06": {"on_each_member's_sign": {"agree": 2, "disagree": 0}, "on_each_pair's_order": {"agree": 1, "disagree": 0}, "mean_difference": -0.055, "mean_absolute_difference_as_percent_of_the_mean_size": 4.0, "mean_absolute_difference_in_changes_between_members_as_percent_of_their_mean_size": 4.5}, "RPBE against HSE06": {"on_each_member's_sign": {"agree": 2, "disagree": 0}, "on_each_pair's_order": {"agree": 1, "disagree": 0}, "mean_difference": -0.275, "mean_absolute_difference_as_percent_of_the_mean_size": 20.2, "mean_absolute_difference_in_changes_between_members_as_percent_of_their_mean_size": 68.2}}}, {"quantity": "the reaction energy, in eV", "methods_and_checks": ["Plane-wave PAW DFT, with waves that fade out about a cutoff of 510 eV and end at 561, the one k-point (¼, ¼, ¼) and 0.01 eV of Gaussian smearing. A learned potential proposed each route, and r²SCAN and HSE06 each relaxed its ends and its elastic band, unless a member's note says otherwise. The other hybrids are single points on HSE06's path, and the other functionals on r²SCAN's. Each member has its own lowest route, so the partner atoms can differ, as well as what the series changes. A route has a start and an end. Each is this route's own local minimum, with the reactants or the products side by side, and their lowest form can lie well under it. A site alone was relaxed once from the clean stack's structure, with no search for lower forms. Against 10 measured activation energies of H₂'s reaction with dangling bonds and of the H's loss, with zero-point terms, HSE06 was 0.35 eV off on average (16% of their size). That missed our marks, but beat predicting no change between like cases. The others' mean misses were: HISS 0.36 eV (17%), r²SCAN 0.39 eV (18%). At the Si and Ge of a channel, its barriers counted from H₂ in the gas were on average 0.33 eV too low (21%), and its energies to free an H atom 0.48 eV too high (18%). Some of the measured barriers count from H₂ dissolved in the oxide, which could move that first error by 0.1 eV (6%) either way. Those are all in Si, SiGe, SiC or SiO₂, and no other material's, passivant's or step's energy was checked."], "members": [{"member": "at a depth of -0.2 Å (O215, which was bonded to two Zn, one Al and one Ga)", "HSE06": -0.84, "HISS": -1.14, "r²SCAN": -0.83, "r²SCAN+rVV10": -0.79, "RPBE": -0.25}, {"member": "at a depth of 6.4 Å (O90, which was bonded to two Zn, one Ga and one In)", "note": "The two paths differ in whether In14–O81 and Zn60–O80 change, so some of the functionals' spread may come from that.", "HSE06": -0.22, "HISS": -0.28, "r²SCAN": -0.28, "r²SCAN+rVV10": -0.27, "RPBE": -0.15}], "agreement": {"margin": 0.05, "all methods": {"on_each_member's_sign": {"agree": 2, "disagree": 0}, "on_each_pair's_order": {"agree": 1, "disagree": 0}}, "HISS against HSE06": {"on_each_member's_sign": {"agree": 2, "disagree": 0}, "on_each_pair's_order": {"agree": 1, "disagree": 0}, "mean_difference": -0.18, "mean_absolute_difference_as_percent_of_the_mean_size": 34.0, "mean_absolute_difference_in_changes_between_members_as_percent_of_their_mean_size": 38.7}, "r²SCAN against HSE06": {"on_each_member's_sign": {"agree": 2, "disagree": 0}, "on_each_pair's_order": {"agree": 1, "disagree": 0}, "mean_difference": -0.025, "mean_absolute_difference_as_percent_of_the_mean_size": 6.6, "mean_absolute_difference_in_changes_between_members_as_percent_of_their_mean_size": 11.3}, "r²SCAN+rVV10 against HSE06": {"on_each_member's_sign": {"agree": 2, "disagree": 0}, "on_each_pair's_order": {"agree": 1, "disagree": 0}, "mean_difference": 0.0, "mean_absolute_difference_as_percent_of_the_mean_size": 9.4, "mean_absolute_difference_in_changes_between_members_as_percent_of_their_mean_size": 16.1}, "RPBE against HSE06": {"on_each_member's_sign": {"agree": 2, "disagree": 0}, "on_each_pair's_order": {"agree": 1, "disagree": 0}, "mean_difference": 0.33, "mean_absolute_difference_as_percent_of_the_mean_size": 62.3, "mean_absolute_difference_in_changes_between_members_as_percent_of_their_mean_size": 83.9}}}, {"quantity": "the top's height over the separated reactants, with the site neutral, any molecule in the gas and any carrier at the band edge of amorphous InGaZn₄O₇, in eV", "methods_and_checks": ["Plane-wave PAW DFT, with waves that fade out about a cutoff of 510 eV and end at 561, the one k-point (¼, ¼, ¼) and 0.01 eV of Gaussian smearing. A learned potential proposed each route, and r²SCAN and HSE06 each relaxed its ends and its elastic band, unless a member's note says otherwise. The other hybrids are single points on HSE06's path, and the other functionals on r²SCAN's. Each member has its own lowest route, so the partner atoms can differ, as well as what the series changes. A route has a start and an end. Each is this route's own local minimum, with the reactants or the products side by side, and their lowest form can lie well under it. A site alone was relaxed once from the clean stack's structure, with no search for lower forms. Against 10 measured activation energies of H₂'s reaction with dangling bonds and of the H's loss, with zero-point terms, HSE06 was 0.35 eV off on average (16% of their size). That missed our marks, but beat predicting no change between like cases. The others' mean misses were: HISS 0.36 eV (17%), r²SCAN 0.39 eV (18%). At the Si and Ge of a channel, its barriers counted from H₂ in the gas were on average 0.33 eV too low (21%), and its energies to free an H atom 0.48 eV too high (18%). Some of the measured barriers count from H₂ dissolved in the oxide, which could move that first error by 0.1 eV (6%) either way. Those are all in Si, SiGe, SiC or SiO₂, and no other material's, passivant's or step's energy was checked."], "members": [{"member": "at a depth of -0.2 Å (O215, which was bonded to two Zn, one Al and one Ga)", "HSE06": 1.52, "HISS": 1.34, "r²SCAN": 1.42, "r²SCAN+rVV10": 1.33, "RPBE": 2.17}, {"member": "at a depth of 6.4 Å (O90, which was bonded to two Zn, one Ga and one In)", "note": "The two paths differ in whether In14–O81 and Zn60–O80 change, so some of the functionals' spread may come from that.", "HSE06": 1.45, "HISS": 1.46, "r²SCAN": 1.26, "r²SCAN+rVV10": 1.14, "RPBE": 1.69}], "agreement": {"margin": 0.05, "all methods": {"on_each_member's_sign": {"agree": 2, "disagree": 0}, "on_each_pair's_order": {"agree": 0, "disagree": 1}}, "HISS against HSE06": {"on_each_member's_sign": {"agree": 2, "disagree": 0}, "on_each_pair's_order": {"agree": 0, "disagree": 1}, "mean_difference": -0.085, "mean_absolute_difference_as_percent_of_the_mean_size": 6.4, "mean_absolute_difference_in_changes_between_members_as_percent_of_their_mean_size": 271.4}, "r²SCAN against HSE06": {"on_each_member's_sign": {"agree": 2, "disagree": 0}, "on_each_pair's_order": {"agree": 1, "disagree": 0}, "mean_difference": -0.145, "mean_absolute_difference_as_percent_of_the_mean_size": 9.8, "mean_absolute_difference_in_changes_between_members_as_percent_of_their_mean_size": 128.6}, "r²SCAN+rVV10 against HSE06": {"on_each_member's_sign": {"agree": 2, "disagree": 0}, "on_each_pair's_order": {"agree": 1, "disagree": 0}, "mean_difference": -0.25, "mean_absolute_difference_as_percent_of_the_mean_size": 16.8, "mean_absolute_difference_in_changes_between_members_as_percent_of_their_mean_size": 171.4}, "RPBE against HSE06": {"on_each_member's_sign": {"agree": 2, "disagree": 0}, "on_each_pair's_order": {"agree": 1, "disagree": 0}, "mean_difference": 0.445, "mean_absolute_difference_as_percent_of_the_mean_size": 30.0, "mean_absolute_difference_in_changes_between_members_as_percent_of_their_mean_size": 585.7}}}]}